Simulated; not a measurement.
{"formula": "MnRu3", "space_group": "P6_3/mmc", "property": "plasma frequency and Fermi velocity", "method": {"name": "r²SCAN", "program": "The DFT code and BoltzTraP2 26.3.1", "known_error": "In our tests on 28 metals, its plasma frequencies missed the measured ones by 13% in the median and were mostly too high, most of all in the magnets Fe and FeSn, at 1.7 and 2.6 times the measured."}, "notes": ["BoltzTraP2 interpolated the bands from 363 irreducible k-points. The sums over the Fermi surface are at 300 K, without spin–orbit coupling. The plasma frequency is Drude's, unscreened. All electrons are taken to have one mean free path λ, which isn't calculated. Correlations that make electrons heavier are left out.", "These are the figures of the magnetic order that is given, and can change much with that order.", "The remaining notes are on the crystal's structure and ground state.", "r²SCAN can give a metal moments that are too large, or that the real one lacks, and can choose the wrong order."], "caution": "The crystal's structure or ground state is in some doubt; see the notes after the results.", "structure": {"cell": {"a": 5.383, "c": 4.296}, "sites": [["Mn", "2c", "1/3", "2/3", 0.25], ["Ru", "6h", 0.8325, 0.665, 0.25]], "relaxed_in": "r²SCAN", "starting_structure": "a calculated one from the Materials Project"}, "values": {"plasma_frequency_eV": 5.21, "rms_fermi_velocity_1e5_m_per_s": 4.41, "resistivity_times_mean_free_path_1e-16_ohm_m2": 9.14, "lowest_plasma_frequency_eV": 5.09, "highest_plasma_frequency_eV": 5.26, "resistivity_times_mean_free_path_along_best_axis_1e-16_ohm_m2": 9.06, "resistivity_times_mean_free_path_along_worst_axis_1e-16_ohm_m2": 9.3, "spin_polarisation_of_current_percent": 22}, "ground_state": {"method": "r²SCAN", "program": "dft", "energy_above_hull_meV_per_atom": 35, "magnetic_order": "ferrimagnetic"}, "notes_on_the_results": {"notes": ["The plasma frequency is 5.26 eV in the ab plane and 5.09 along c, with a root mean square of 5.21.", "The resistivity times λ is 9.06 × 10⁻¹⁶ Ω m² in the ab plane and 9.30 along c, with a harmonic mean of 9.14.", "The mean plasma frequency is 4.06 eV for the majority spin and 3.26 eV for the minority spin, which add in squares. In these sums the two spins have 0.36 and 0.36 states per eV and atom, with root-mean-square velocities of 4.86 and 3.90 × 10⁵ m/s. With one relaxation time, the current's spin polarisation is 22%, in favour of the majority spin.", "The remaining notes are on the crystal's structure and ground state.", "The ground state leaves out spin–orbit coupling, which is strong on Ru, and can change or remove the moments, and with them the order and any gap."]}, "run_times": {"this_property": ["r²SCAN single point with band energies, 5 runs (8 atoms, 972 k-points, spin-polarised): from 10 s (bands at 72 k-points) to 20 s (bands at 320 k-points) on 16 vCPUs (AMD EPYC), summing to 76 s.", "BoltzTraP2, band interpolation and Boltzmann transport, 3 runs (8 atoms, 18 bands): from 11 s (152 irreducible k-points) to 16 s (363 irreducible k-points) on 4 vCPUs (AMD EPYC), summing to 41 s.", "Together these used 23 vCPU-minutes."]}}